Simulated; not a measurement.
{"formula": "Bi12SiO20", "space_group": "I23", "property": "relaxed structure and ground state", "method": {"name": "vdW-DF3-opt2", "program": "VASP 6.6.1", "in_general": "The crystal is relaxed with density functional theory in VASP, a plane-wave PAW code, using vdW-DF3-opt2, a nonlocal van der Waals functional, with spin. DFT starts from a learned potential's guess (PET-MAD or PET-OMat) where that lies near the starting structure, and from the starting structure too where the guess goes far. A few collinear magnetic orders are tried wherever a moment survives, and the relaxation keeps the starting symmetry unless such an order lowers it. All this is at 0 K, for perfectly ordered crystals, without zero-point energy, spin–orbit coupling or a Hubbard U. VASP gives the energies, forces and stresses, and our own optimiser moves the atoms and the cell, with the stress corrected for the finite cutoff.", "caveats": ["Spin–orbit coupling, which is left out, may narrow this gap. In our tests on 266 insulators with bismuth, pooled over methods from PBE and r²SCAN to hybrids and G₀W₀, it took 0.45 eV off the gap in the median, and up to 1.7."]}, "structure": {"cell": {"a": 10.124}, "sites": [["Bi", "24f", 0.0141, 0.1756, 0.3182], ["Si", "2a", 0, 0, 0], ["O", "8c", 0.1981, 0.1981, 0.1981], ["O", "8c", 0.4052, 0.4052, 0.4052], ["O", "24f", 0.0128, 0.3678, 0.7566]], "relaxed_in": "vdW-DF3-opt2", "starting_structure": "a measured one from the Crystallography Open Database", "before_relaxation": {"space_group": "I23", "cell": {"a": 10.104}, "sites": [["Bi", "24f", 0.0159, 0.1757, 0.3173], ["Si", "2a", 0, 0, 0], ["O", "8c", 0.1965, 0.1965, 0.1965], ["O", "8c", 0.406, 0.406, 0.406], ["O", "24f", 0.0147, 0.3655, 0.7528]]}}, "values": {"volume_Å3_per_atom": 15.72, "density_g_per_cm3": 9.14, "formation_energy_eV_per_atom": -1.513, "band_gap_eV": 2.36, "least_direct_gap_eV": 2.66, "magnetic_order": "none"}, "measured": ["Measured at an unlisted temperature: a = 10.104 Å (Appl. Phys. A 74, S1016, 2002; COD 1533225). The relaxed volume is 0.6% larger. In the measured cell, the relaxed fractional coordinates put every atom within 0.05 Å of its measured place."], "notes_on_the_results": {"notes": ["Relaxed Bi₁₂SiO₂₀: space group I23, 33 atoms in the primitive cell, 15.72 Å³ per atom, 9.14 g/cm³", "Neighbours: Bi has 5 O (3 at 2.11 to 2.24 and 2 at 2.60 to 2.65 Å) [2 more O at 3.05 to 3.12 Å]. Si has 4 O at 1.66 Å [SiO₄ tetrahedron]. O1 has 3 Bi at 2.24 Å. O2 has 1 Si at 1.66 Å and 3 Bi at 2.65 Å. O3 has 3 Bi (1 at 2.11, 1 at 2.24 and 1 at 2.60 Å, the nearest two 117° apart). The shortest Bi–Bi distance is 3.57 Å and Bi–Si 3.68 Å.", "Formation energy: −1.513 eV per atom, from rhombohedral Bi (space group R-3m), Si (space group Fd-3m) and O₂ molecules.", "Magnetism: no moments survive from a start with parallel spins.", "Band gap (vdW-DF3-opt2): 2.36 eV, indirect, from Γ to H. The least direct gap is 2.66 eV, at a point near k = (0.6, 0, 0). Spin–orbit coupling, which is left out, may narrow this gap. In our tests on 266 insulators with bismuth, pooled over methods from PBE and r²SCAN to hybrids and G₀W₀, it took 0.45 eV off the gap in the median, and up to 1.7. Here k is in the reciprocal axes of the conventional cell."]}, "run_times": {"this_calculation": ["The learned potential PET-MAD, first guess at the structure, which DFT may not use (33 atoms): 16 s on 4 vCPUs (AMD EPYC).", "VASP, vdW-DF3-opt2 single point (33 atoms, 2×2×2 k-mesh, spin-polarised, light settings): 2.6 min on 32 vCPUs (AMD EPYC).", "The learned potential PET-OMat, finite-difference Hessian to precondition DFT's relaxation, 2 runs (33 atoms): 9 to 10 s each on 4 vCPUs (AMD EPYC).", "VASP, vdW-DF3-opt2 relaxation, 2 runs (33 atoms): 4.4 min (2×2×2 k-mesh, 4 steps) and 8.8 min (4×4×4 k-mesh, 3 steps) on 32 vCPUs (AMD EPYC).", "VASP, vdW-DF3-opt2 single point with band energies (33 atoms, 3×3×3 k-mesh, bands at 62 k-points): 13 min on 32 vCPUs (AMD EPYC).", "Together these used 15 vCPU-hours."]}}